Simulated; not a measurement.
{"formula": "Ca2Pd5As2", "space_group": "P4/mmm", "property": "plasma frequency and Fermi velocity", "method": {"name": "r²SCAN", "program": "The DFT code and BoltzTraP2 26.3.1", "known_error": "In our tests on 28 metals, its plasma frequencies missed the measured ones by 13% in the median and were mostly too high, most of all in the magnets Fe and FeSn, at 1.7 and 2.6 times the measured."}, "notes": ["BoltzTraP2 interpolated the bands from 798 irreducible k-points. The sums over the Fermi surface are at 300 K, without spin–orbit coupling. The plasma frequency is Drude's, unscreened. All electrons are taken to have one mean free path λ, which isn't calculated. Correlations that make electrons heavier are left out."], "values": {"plasma_frequency_eV": 3.73, "rms_fermi_velocity_1e5_m_per_s": 5.27, "resistivity_times_mean_free_path_1e-16_ohm_m2": 20.1, "lowest_plasma_frequency_eV": 3.64, "highest_plasma_frequency_eV": 3.9, "resistivity_times_mean_free_path_along_best_axis_1e-16_ohm_m2": 20.0, "resistivity_times_mean_free_path_along_worst_axis_1e-16_ohm_m2": 20.2}, "structure": {"cell": {"a": 4.298, "c": 8.786}, "sites": [["Ca", "1a", 0, 0, 0], ["Ca", "1b", 0, 0, 0.5], ["Pd", "1c", 0.5, 0.5, 0], ["Pd", "4i", 0, 0.5, 0.2248], ["As", "2h", 0.5, 0.5, 0.3579]], "relaxed_in": "r²SCAN", "starting_structure": "a calculated one from the Alexandria database"}, "ground_state": {"method": "r²SCAN", "program": "dft", "energy_above_hull_meV_per_atom": 46, "magnetic_order": "none"}, "notes_on_the_results": {"notes": ["The plasma frequency is 3.64 eV in the ab plane and 3.90 along c, with a root mean square of 3.73. On their own k-mesh, these sums have 0.34 states per eV and atom at the Fermi level.", "The resistivity times λ is 20.2 × 10⁻¹⁶ Ω m² in the ab plane and 20.0 along c, with a harmonic mean of 20.1."]}, "run_times": {"this_property": ["r²SCAN single point with band energies, 2 runs (9 atoms, 294 k-points): 19 s (bands at 60 k-points) and 26 s (bands at 126 k-points) on 4 vCPUs (AMD EPYC).", "r²SCAN single point with band energies, 5 runs (9 atoms, 294 k-points): from 9 s (bands at 312 k-points) to 18 s (bands at 320 k-points) on 16 vCPUs (AMD EPYC), summing to 74 s.", "BoltzTraP2, band interpolation and Boltzmann transport, 4 runs (9 atoms, 5 bands): from 5 s (60 irreducible k-points) to 10 s (798 irreducible k-points) on 4 vCPUs (AMD EPYC), summing to 29 s.", "Together these used 25 vCPU-minutes."]}}